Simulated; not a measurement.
{"formula": "NiRh5S8", "space_group": "F-43m", "property": "optical response and colour of a metal", "method": {"name": "r²SCAN", "program": "dft", "known_error": "In our tests on 21 metals, its reflectance near 633 nm missed the measured one by 4 percentage points in the median, but by 19 to 28 in copper, TiN and AuAl₂, and in an earlier test by 38 in VN."}, "notes": ["The spectrum is that of independent particles, without local fields or spin–orbit coupling. The free electrons' damping isn't calculated, but taken as 0.1 eV. The transitions between bands are smeared by 0.1 eV, and their lifetimes, which would smooth peaks and dips, are left out.", "A reflectance is a flat surface's at normal incidence, and the colour is that of its mirror reflection in daylight. They and ε are means over polarisations. The film is free-standing and has that mean ε, and the sunlight is AM1.5G. The sphere is far smaller than the wavelength, and a value for a range is a mean over photon energy.", "The lowest plasmon is taken as the first energy at which ε₁ rises through zero with an ε₂ under 2, or under 5 if that zero is sharp. The strongest peak of energy loss can lie far higher."], "structure": {"cell": {"a": 9.741}, "sites": [["Ni", "4a", 0, 0, 0], ["Rh", "4c", 0.25, 0.25, 0.25], ["Rh", "16e", 0.627, 0.627, 0.627], ["S", "16e", 0.3836, 0.3836, 0.3836], ["S", "16e", 0.8702, 0.8702, 0.8702]], "relaxed_in": "r²SCAN", "starting_structure": "a calculated one from the Alexandria database"}, "values": {"unscreened_plasma_energy_of_free_electrons_eV": 2.68, "lowest_plasmon_eV": 5.35, "interband_onset_eV": null, "reflectance_percent": {"450 nm": 48, "550 nm": 47, "633 nm": 44, "650 nm": 44}, "permittivity_at_633_nm": {"ε1": 9.1, "ε2": 15}, "interband_ε2": {"0.5 eV": 69, "0.75 eV": 20, "1 eV": 7.1, "1.25 eV": 6.6, "1.5 eV": 12, "2 eV": 16, "3 eV": 13, "5 eV": 7.1}, "colour_CIELAB": {"L*": 74, "a*": -1, "b*": -2, "C*": 2}, "sunlight_absorbed_by_an_opaque_piece_percent": 52, "daylight_through_a_10_nm_film_percent": 26, "absorption_of_a_small_sphere_in_water_um2_per_um3": {"400 to 700 nm": 14, "700 to 1350 nm": 7.9}, "mean_interband_ε2_from_800_to_2500_nm": 17}, "ground_state": {"method": "r²SCAN", "program": "dft", "energy_above_hull_meV_per_atom": 37, "magnetic_order": "none"}, "notes_on_the_results": {"notes": ["The mean ε₁ first rises through zero at 1.12 eV, but with an ε₂ of 6.8 that is too damped to count as a plasmon. The lowest zero that is sharp, or has little loss, is the plasmon at 5.35 eV.", "Up to 8 eV, the mean ε₂ of the transitions between bands has local peaks of 18 at 2.2 eV and 7.0 at 6.1 eV. It is already over 1 at 0.3 eV, the lowest energy that is looked at, so no onset is given. A clear window, in which it stays under 1 just above the plasmon, is looked for only where the plasmon lies under 5 eV.", "Between 0.5 and 5 eV, a small sphere of it in water absorbs with its most prominent peak at 1.06 eV, where its cross-section for each volume is 16 μm² per μm³ and ε is −2.9 + 7.1i. By 5 eV that cross-section has risen further, to 74. The sphere's plasmon needs ε₁ near −3.5 and a small ε₂."]}, "run_times": {"this_property": ["r²SCAN single point with independent-particle optics (14 atoms, 7×7×7 k-mesh, 176 bands, k·p interpolation between the k-points): 76 s on 4 vCPUs (AMD EPYC)."]}}